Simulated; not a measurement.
{"formula": "Na2BaAl4Si4O16", "space_group": "Iba2", "property": "Bader charges", "method": {"name": "r²SCAN, with Bader's analysis of the density", "program": "our DFT code", "known_error": "In our tests on over 100 crystals, our DFT code's and VASP's mean charges of an element differed by 0.01 e in the median, and by about 0.3 e at most, in perchlorates, where our DFT code's match a calculation with all the electrons."}, "notes": ["A Bader charge is not an oxidation state: in a salt it's usually smaller, and in an alloy it also counts how the atoms share the space.", "Our own script averages the atoms' charges, and gives any maximum of the density on a bond between two like atoms of a non-metal or metalloid to those atoms.", "The remaining notes are on the crystal's structure and ground state.", "The gap in r²SCAN is typically 20 to 30% too narrow, by our tests."], "values": {"mean_charges_e": {"Na": 0.9, "Ba": 1.67, "Al": 2.58, "Si": 3.33, "O": -1.7}, "mean_basin_volumes_Å3": {"Na": 9.2, "Ba": 23.5, "Al": 3.5, "Si": 2.8, "O": 18.1}}, "structure": {"cell": {"a": 8.529, "b": 9.984, "c": 16.782}, "sites": [["Na", "8c", 0.0384, 0.1749, 0], ["Ba", "4a", 0, 0, 0.2502], ["Al", "8c", 0.0707, 0.3132, 0.3415], ["Al", "8c", 0.2223, 0.446, 0.0932], ["Si", "8c", 0.0775, 0.3062, 0.6582], ["Si", "8c", 0.2349, 0.4414, 0.9073], ["O", "8c", 0.0037, 0.2907, 0.7464], ["O", "8c", 0.0511, 0.3535, 0.0929], ["O", "8c", 0.0753, 0.3555, 0.9098], ["O", "8c", 0.122, 0.1513, 0.3737], ["O", "8c", 0.1269, 0.1552, 0.6309], ["O", "8c", 0.2137, 0.0116, 0.4968], ["O", "8c", 0.2229, 0.4119, 0.655], ["O", "8c", 0.2241, 0.4294, 0.3484]], "relaxed_in": "r²SCAN", "starting_structure": "a measured one from the Crystallography Open Database"}, "ground_state": {"method": "r²SCAN", "program": "our DFT code", "energy_above_hull_meV_per_atom": 0, "magnetic_order": "none"}, "run_times": {"this_property": ["Our DFT code, r²SCAN single point with Bader charges (54 atoms, 72 k-points): 41 s on 16 vCPUs (AMD EPYC)."]}}